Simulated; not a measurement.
{"formula": "C13H22O", "space_group": "P-1", "property": "electric field gradients and quadrupole couplings", "method": {"name": "r²SCAN+rVV10", "program": "dft", "known_error": "In our tests on 74 crystals, 83 quadrupole couplings of various elements lay typically 10% from the measured ones, and within 25% four times in five, though small ones can be far off."}, "notes": ["The gradients are for atoms at rest. Vzz is the tensor's principal value of largest size. A coupling is the size of eQVzz/h, for the isotope's tabulated quadrupole moment Q (Stone, IAEA, INDC(NDS)-0833, 2021). A site's number counts its element's sites in the structure's order.", "Our tests had no ²H. Where water or a CH₃, NH₃ or NH₄ group turns, a measured coupling is an average, and can be far smaller.", "The remaining notes are on the crystal's structure and ground state.", "In a crystal of molecules, the gap in r²SCAN+rVV10 was typically 35 to 45% narrower than by G₀W₀ in our tests."], "caution": "Some of these results are doubtful; see the notes after them.", "structure": {"cell": {"a": 6.238, "b": 7.063, "c": 13.783, "alpha": 80.99, "beta": 80.47, "gamma": 82.22}, "sites": [["C", "2i", 0.0096, 0.2621, 0.4338], ["C", "2i", 0.0206, 0.3145, 0.2136], ["C", "2i", 0.0463, 0.6912, 0.1709], ["C", "2i", 0.0655, 0.2626, 0.9229], ["C", "2i", 0.1354, 0.4808, 0.1768], ["C", "2i", 0.1248, 0.2716, 0.7386], ["C", "2i", 0.212, 0.2969, 0.2613], ["C", "2i", 0.228, 0.8199, 0.163], ["C", "2i", 0.235, 0.2542, 0.3698], ["C", "2i", 0.3654, 0.3834, 0.1753], ["C", "2i", 0.3748, 0.392, 0.3993], ["C", "2i", 0.3508, 0.0474, 0.3844], ["C", "2i", 0.4734, 0.2661, 0.094], ["H", "2i", 0.0281, 0.2168, 0.5118], ["H", "2i", 0.0925, 0.8335, 0.5877], ["H", "2i", 0.0498, 0.7129, 0.0101], ["H", "2i", 0.0763, 0.5922, 0.5731], ["H", "2i", 0.05, 0.3005, 0.6707], ["H", "2i", 0.1352, 0.1113, 0.9314], ["H", "2i", 0.156, 0.9698, 0.161], ["H", "2i", 0.1974, 0.353, 0.917], ["H", "2i", 0.1936, 0.1203, 0.7474], ["H", "2i", 0.2569, 0.3627, 0.7298], ["H", "2i", 0.3158, 0.7845, 0.227], ["H", "2i", 0.302, 0.542, 0.3865], ["H", "2i", 0.2581, 0.9467, 0.3608], ["H", "2i", 0.3469, 0.807, 0.0961], ["H", "2i", 0.3529, 0.1991, 0.0659], ["H", "2i", 0.363, 0.0027, 0.463], ["H", "2i", 0.387, 0.3564, 0.4785], ["H", "2i", 0.4043, 0.8454, 0.8781], ["H", "2i", 0.4782, 0.4682, 0.1971], ["H", "2i", 0.54, 0.3791, 0.3579], ["H", "2i", 0.5575, 0.3581, 0.0323], ["H", "2i", 0.515, 0.0394, 0.3419], ["O", "2i", 0.1606, 0.7401, 0.776]], "relaxed_in": "r²SCAN+rVV10", "starting_structure": "a measured one from the Crystallography Open Database"}, "values": {"sites": {"C1": {"Vzz_1e21_V_per_m2": 0.6, "asymmetry": 0.34}, "C2": {"Vzz_1e21_V_per_m2": 3.56, "asymmetry": 0.26}, "C3": {"Vzz_1e21_V_per_m2": 0.75, "asymmetry": 0.41}, "C4": {"Vzz_1e21_V_per_m2": 0.77, "asymmetry": 0.11}, "C5": {"Vzz_1e21_V_per_m2": 3.47, "asymmetry": 0.22}, "C6": {"Vzz_1e21_V_per_m2": 0.7, "asymmetry": 0.58}, "C7": {"Vzz_1e21_V_per_m2": 3.47, "asymmetry": 0.19}, "C8": {"Vzz_1e21_V_per_m2": 0.58, "asymmetry": 0.47}, "C9": {"Vzz_1e21_V_per_m2": 0.72, "asymmetry": 0.37}, "C10": {"Vzz_1e21_V_per_m2": -1.33, "asymmetry": 0.73}, "C11": {"Vzz_1e21_V_per_m2": 0.67, "asymmetry": 0.81}, "C12": {"Vzz_1e21_V_per_m2": 0.81, "asymmetry": 0.26}, "C13": {"Vzz_1e21_V_per_m2": 0.79, "asymmetry": 0.48}, "H1": {"Vzz_1e21_V_per_m2": 2.81, "asymmetry": 0.03, "isotope": "2H", "quadrupole_coupling_size_MHz": 0.194, "highest_NQR_line_MHz": 0.147}, "H2": {"Vzz_1e21_V_per_m2": 2.79, "asymmetry": 0.03, "isotope": "2H", "quadrupole_coupling_size_MHz": 0.193, "highest_NQR_line_MHz": 0.146}, "H3": {"Vzz_1e21_V_per_m2": 2.76, "asymmetry": 0.03, "isotope": "2H", "quadrupole_coupling_size_MHz": 0.191, "highest_NQR_line_MHz": 0.145}, "H4": {"Vzz_1e21_V_per_m2": 2.81, "asymmetry": 0.03, "isotope": "2H", "quadrupole_coupling_size_MHz": 0.194, "highest_NQR_line_MHz": 0.147}, "H5": {"Vzz_1e21_V_per_m2": 2.81, "asymmetry": 0.03, "isotope": "2H", "quadrupole_coupling_size_MHz": 0.194, "highest_NQR_line_MHz": 0.147}, "H6": {"Vzz_1e21_V_per_m2": 2.78, "asymmetry": 0.03, "isotope": "2H", "quadrupole_coupling_size_MHz": 0.192, "highest_NQR_line_MHz": 0.145}, "H7": {"Vzz_1e21_V_per_m2": 2.8, "asymmetry": 0.03, "isotope": "2H", "quadrupole_coupling_size_MHz": 0.193, "highest_NQR_line_MHz": 0.146}, "H8": {"Vzz_1e21_V_per_m2": 2.78, "asymmetry": 0.03, "isotope": "2H", "quadrupole_coupling_size_MHz": 0.192, "highest_NQR_line_MHz": 0.146}, "H9": {"Vzz_1e21_V_per_m2": 2.73, "asymmetry": 0.04, "isotope": "2H", "quadrupole_coupling_size_MHz": 0.189, "highest_NQR_line_MHz": 0.143}, "H10": {"Vzz_1e21_V_per_m2": 2.79, "asymmetry": 0.03, "isotope": "2H", "quadrupole_coupling_size_MHz": 0.193, "highest_NQR_line_MHz": 0.146}, "H11": {"Vzz_1e21_V_per_m2": 2.81, "asymmetry": 0.02, "isotope": "2H", "quadrupole_coupling_size_MHz": 0.194, "highest_NQR_line_MHz": 0.147}, "H12": {"Vzz_1e21_V_per_m2": 2.8, "asymmetry": 0.03, "isotope": "2H", "quadrupole_coupling_size_MHz": 0.193, "highest_NQR_line_MHz": 0.146}, "H13": {"Vzz_1e21_V_per_m2": 2.82, "asymmetry": 0.03, "isotope": "2H", "quadrupole_coupling_size_MHz": 0.195, "highest_NQR_line_MHz": 0.147}, "H14": {"Vzz_1e21_V_per_m2": 2.81, "asymmetry": 0.03, "isotope": "2H", "quadrupole_coupling_size_MHz": 0.194, "highest_NQR_line_MHz": 0.147}, "H15": {"Vzz_1e21_V_per_m2": 2.82, "asymmetry": 0.04, "isotope": "2H", "quadrupole_coupling_size_MHz": 0.195, "highest_NQR_line_MHz": 0.148}, "H16": {"Vzz_1e21_V_per_m2": 2.81, "asymmetry": 0.02, "isotope": "2H", "quadrupole_coupling_size_MHz": 0.194, "highest_NQR_line_MHz": 0.147}, "H17": {"Vzz_1e21_V_per_m2": 2.78, "asymmetry": 0.03, "isotope": "2H", "quadrupole_coupling_size_MHz": 0.192, "highest_NQR_line_MHz": 0.145}, "H18": {"Vzz_1e21_V_per_m2": 2.81, "asymmetry": 0.03, "isotope": "2H", "quadrupole_coupling_size_MHz": 0.194, "highest_NQR_line_MHz": 0.147}, "H19": {"Vzz_1e21_V_per_m2": 2.78, "asymmetry": 0.07, "isotope": "2H", "quadrupole_coupling_size_MHz": 0.192, "highest_NQR_line_MHz": 0.147}, "H20": {"Vzz_1e21_V_per_m2": 2.73, "asymmetry": 0.02, "isotope": "2H", "quadrupole_coupling_size_MHz": 0.189, "highest_NQR_line_MHz": 0.142}, "H21": {"Vzz_1e21_V_per_m2": 2.82, "asymmetry": 0.04, "isotope": "2H", "quadrupole_coupling_size_MHz": 0.195, "highest_NQR_line_MHz": 0.148}, "H22": {"Vzz_1e21_V_per_m2": 2.76, "asymmetry": 0.02, "isotope": "2H", "quadrupole_coupling_size_MHz": 0.191, "highest_NQR_line_MHz": 0.144}, "O": {"Vzz_1e21_V_per_m2": -13.8, "asymmetry": 0.32, "Vzz_axis": "at 90° to its shortest bond (to C)", "isotope": "17O", "quadrupole_coupling_size_MHz": 8.55, "highest_NQR_line_MHz": 2.52}}}, "ground_state": {"method": "r²SCAN+rVV10", "program": "dft", "energy_above_hull_meV_per_atom": 133, "magnetic_order": "none"}, "notes_on_the_results": {"notes": ["By Löwdin's projections, O's p orbital along the axis of Vzz holds 1.81 electrons, and the two across it 1.49 each on average. These counts move charge from anions to cations, so they compare only between sites with like neighbours, and to about 0.03 electron. In our tests such counts followed large changes of a gradient, but not always those of about 10%.", "Where the asymmetry is near 1, Vzz's sign and axis say little.", "The remaining notes are on the crystal's structure and ground state.", "Its volume ends 8% smaller than in the measured structure from which it began. The calculation leaves out thermal and zero-point expansion."]}, "run_times": {"this_property": ["r²SCAN+rVV10 single point with electric field gradients (72 atoms, 72 k-points): 31 s on 16 vCPUs (Intel Xeon).", "r²SCAN+rVV10 single point (72 atoms, 72 k-points): 66 s on 16 vCPUs (Intel Xeon).", "Together these used 26 vCPU-minutes."]}}